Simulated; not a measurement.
{"formula": "Sc4SnC2Te", "space_group": "P-6m2", "property": "optical response and colour of a metal", "method": {"name": "r²SCAN", "program": "dft", "known_error": "In our tests on 21 metals, its reflectance near 633 nm missed the measured one by 4 percentage points in the median, but by 19 to 28 in copper, TiN and AuAl₂, and in an earlier test by 38 in VN."}, "notes": ["The spectrum is that of independent particles, without local fields or spin–orbit coupling. The free electrons' damping isn't calculated, but taken as 0.1 eV. The transitions between bands are smeared by 0.1 eV, and their lifetimes, which would smooth peaks and dips, are left out.", "A reflectance is a flat surface's at normal incidence, and the colour is that of its mirror reflection in daylight. They and ε are means over polarisations. The film is free-standing and has that mean ε, and the sunlight is AM1.5G. The sphere is far smaller than the wavelength, and a value for a range is a mean over photon energy. The dip is the lowest clear local minimum from 390 to 750 nm, and its place is only rough.", "The lowest plasmon is taken as the first energy at which ε₁ rises through zero with an ε₂ under 2, or under 5 if that zero is sharp. The strongest peak of energy loss can lie far higher. Over 8 eV ε₁ often grazes zero, so the plasmon can be many eV wide, and another zero could have counted. Its energy hasn't been tested against measurement."], "values": {"unscreened_plasma_energy_of_free_electrons_eV": 3.79, "least_unscreened_plasma_energy_over_polarisations_eV": 0.62, "polarisation_of_plasmon_and_onset": "across c", "lowest_plasmon_eV": 16.9, "interband_onset_eV": 0.41, "reflectance_percent": {"450 nm": 36, "550 nm": 46, "633 nm": 53, "650 nm": 52}, "permittivity_at_633_nm": {"ε1": 1.3, "ε2": 15}, "dip_in_reflectance": {"wavelength_nm": 730, "reflectance_percent": 47}, "interband_ε2": {"0.5 eV": 4.2, "0.75 eV": 10, "1 eV": 21, "1.25 eV": 25, "1.5 eV": 15, "2 eV": 14, "3 eV": 9.2, "5 eV": 8.2}, "colour_CIELAB": {"L*": 74, "a*": 3, "b*": 12, "C*": 12}, "sunlight_absorbed_by_an_opaque_piece_percent": 51, "daylight_through_a_10_nm_film_percent": 37, "width_of_hyperbolic_range_eV": 0.36, "absorption_of_a_small_sphere_in_water_um2_per_um3": {"400 to 700 nm": 19, "700 to 1350 nm": 5.4}, "mean_interband_ε2_from_800_to_2500_nm": 16}, "structure": {"cell": {"a": 3.47, "c": 14.008}, "sites": [["Sc", "2g", 0, 0, 0.344], ["Sc", "2h", "1/3", "2/3", 0.1735], ["Sn", "1a", 0, 0, 0], ["C", "2i", "2/3", "1/3", 0.2604], ["Te", "1d", "1/3", "2/3", 0.5]], "relaxed_in": "r²SCAN", "starting_structure": "a calculated one from the Open Quantum Materials Database"}, "ground_state": {"method": "r²SCAN", "program": "dft", "energy_above_hull_meV_per_atom": 35, "magnetic_order": "none"}, "notes_on_the_results": {"notes": ["The free electrons' plasma energy is 3.79 eV (4.6 across c and 0.6 along c). The plasmon is given for light polarised across c, where the crystal conducts best. That polarisation's ε₁ first rises through zero at 0.79 eV, but with an ε₂ of 17 that is too damped to count as a plasmon. The lowest zero that is sharp, or has little loss, is the plasmon at 16.90 eV.", "Up to 8 eV, the mean ε₂ of the transitions between bands has local peaks of 26 at 1.2 eV and 12 at 4.2 eV. For light polarised across c, the ε₂ of the transitions between bands first reaches 1 at 0.41 eV. A clear window, in which it stays under 1 just above the plasmon, is looked for only where the plasmon lies under 5 eV.", "At 633 nm, by axis, ε is −4.9 + 16i across c and 14 + 15i along c. Depending on the polarisation, it reflects 57% across c and 44% along c, a contrast of 13 points.", "The absorption of a small sphere of it in water has no strong, clear peak between 0.5 and 5 eV, but rises to 57 μm² per μm³ by 5 eV. The sphere's plasmon needs ε₁ near −3.5 and a small ε₂.", "From 0.3 eV, the lowest energy that is looked at, to 0.66 eV the crystal is hyperbolic: ε₁ is negative for one polarisation and positive for another, and in both larger in size than ε₂. The loss matters least at 0.37 eV, where ε is −120 + 40i across c and 18 + 6.4i along c. Its upper end is set by the negative ε₁, and just beyond it ε is −15 + 16i across c."]}, "run_times": {"this_property": ["r²SCAN single point with independent-particle optics (8 atoms, 441 k-points, 107 bands, k·p interpolation between the k-points): 63 s on 4 vCPUs (AMD EPYC)."]}}